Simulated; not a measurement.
{"formula": "YAlO3", "space_group": "Pnma", "property": "point defect", "of": {"defect": "Mg on Y's site"}, "method": {"name": "DD-RSH-CAM supercell at one k-point, with the atoms relaxed from where r²SCAN left them after a search in PBEsol, and corrected for its size, with r²SCAN's changes of energy in a larger supercell of 200 atoms", "program": "VASP 6.6.1, with our DFT code for the band gap and the permittivities, and pydefect 0.10.1 for the correction", "known_error": "Four deep acceptors' levels were 0.4 to 1.2 eV deeper than measured; those tests had no larger supercell and no relaxation in the hybrid."}, "notes": ["Charges from +1 to −1 were calculated, in a supercell of 80 atoms whose images lie 10.4 Å apart. There, at one mean-value k-point, away from Γ, VASP relaxed 22 defect structures with PBEsol, and then, with r²SCAN, the best at each charge that the defect held. A relaxation stops, often at its first step in the second functional, once it is predicted to gain under 4 meV more in the first or 8 meV in the second, and that gain is counted. One that runs out of steps may have up to 50 meV left. The size correction (after Kumagai and Oba) uses a static permittivity of 16.2 to 17.6 by axis.", "This Mg has no valence electron left to give once the defect's charge is −1, so at +1 the further holes are on the host's atoms. Only the nearest neighbours are listed, so longer bonds may be left out.", "In our tests on nine oxides of Zn, Cd or main-group metals, DD-RSH-CAM's gap was always wider than the measured one, by 0.7 eV on average. So this gap may be too wide, and levels may lie nearer one edge or both than is given.", "The remaining notes are on the crystal's structure and ground state.", "The gap in r²SCAN is typically 20 to 30% too narrow, by our tests."], "caution": "Some of these results are doubtful; see the notes after them.", "values": {"host_band_gap_eV": 8.94, "stable_charges": [1, -1], "further_charges_may_be_stable": true, "transition_levels": [{"charges": "+1/-1", "above_valence_band_eV": 1.86, "below_conduction_band_eV": 7.08}]}, "structure": {"cell": {"a": 5.326, "b": 7.378, "c": 5.18}, "sites": [["Y", "4c", 0.0528, 0.25, 0.4879], ["Al", "4a", 0, 0, 0], ["O", "4c", 0.4783, 0.25, 0.584], ["O", "8d", 0.2066, 0.5443, 0.7063]], "relaxed_in": "r²SCAN", "starting_structure": "a calculated one from the Materials Project"}, "ground_state": {"method": "r²SCAN", "program": "our DFT code", "energy_above_hull_meV_per_atom": 0, "magnetic_order": "none"}, "notes_on_the_results": {"notes": ["VASP then relaxed the perfect cell and three of the defect's structures in DD-RSH-CAM, on the same lattice. The perfect cell's atoms moved by up to 0.02 Å, which gained 0.07 eV, and the defect's structures were given the same moves beforehand. The valence-band top is the perfect cell's highest level, moved by r²SCAN's step from its k-point to the true top. The gap of 8.94 eV is DD-RSH-CAM's by our DFT code on r²SCAN's structure, plus the 0.09 eV by which relaxing widened it at the cell's k-point. DD-RSH-CAM's share of exact exchange falls from 100% at short range to 26% at long range, which is the inverse of the crystal's electronic permittivity, and is half way between at 0.3 Å.", "With r²SCAN, VASP also relaxed the states that are stable or nearly so in a larger supercell, of 200 atoms whose images lie 13.8 Å apart, and corrected them likewise. That changed their energies by −0.08 eV at +1, 0.00 eV at 0 and 0.00 eV at −1. DD-RSH-CAM wasn't run in that cell, and its energies at those charges are given the same changes.", "As the Fermi level rises through the gap, the defect's charge goes from +1 to −1. (+1/−1) lies 1.86 eV above the valence-band top and 7.08 eV below the conduction-band bottom. It takes more than one electron at once, but there the charge 0 lies 0.05 eV higher, so near that a negative U isn't shown.", "Counting from the valence-band top, the study from r²SCAN's energies, in HSE06's gap of 7.4 eV, has (+1/0) unsettled at 0.45 eV; (0/−1) at 1.12 eV. That puts (0/−1) 6.24 eV below HSE06's conduction-band bottom. That study's energy at a charge of 0 isn't plain r²SCAN's, whose self-interaction tends to spread a carrier. The trapped hole's energy is taken from its orbital, as calculated in the same structure without that carrier.", "At a charge of −1, it has 7 O at 2.08 to 2.69 Å, where Y had 8 O at 2.25 to 2.59 Å (of which 1 O is now 2.67 Å away). At a charge of +1, it has 6 O at 2.06 to 2.41 Å, where Y had 8 O at 2.25 to 2.59 Å (of which 2 O are now 2.74 to 3.00 Å away), and lies 0.4 Å off the site, and one O atom has moved 1.2 Å off its site, and two O have formed a bond of 1.47 Å.", "The defect's own relaxation in DD-RSH-CAM gained 0.09 eV at +1, 0.05 eV at 0 and 0.01 eV at −1. With self-interaction taken out, the study in r²SCAN traps a hole 1.12 eV from the valence-band top, at a charge of 0. Methods can differ by half an eV or more on such a carrier, even on one structure.", "The following capture's numbers are only for information, and aren't settled, since one of its two states isn't counted as stable. At a charge of 0 the defect can capture an electron from the conduction-band bottom, which frees 7.12 eV. The atoms then move, by 3.3 amu^½ Å in mass-weighted distance, and give 1.58 eV to phonons, so the emission peaks at 5.54 eV. Of that relaxation, 0.43 eV is the correction for the cell's size, mostly for the ions' polarisation beyond it. The motion and its forces are only those within the cell. By the forces that set off that motion, the phonons' mean energy is 64 meV, and so the Huang–Rhys factor is 25. That makes the band 0.75 eV wide at half its height in the cold, and 0.82 eV at 300 K. The two states' parabolas cross 4.9 eV up, which is the classical barrier to capture without light. Any error in DD-RSH-CAM's gap passes into these energies. This capture is at the level (0/−1), 1.81 eV above the valence-band top and 7.12 eV below the conduction-band bottom. That isn't among the levels above, since the state at a charge of 0 misses being stable by 0.05 eV where it comes nearest. In that state, with one unpaired electron and 79% of the atoms' spin on one O, it has 5 O at 2.04 to 2.33 Å, where Y had 8 O at 2.25 to 2.59 Å (of which 3 O are now 2.89 to 2.97 Å away), and lies 0.5 Å off the site."]}, "run_times": {"this_property": ["Our DFT code, r²SCAN DFPT permittivity and Born charges with their ground state (20 atoms, 54 k-points, further k-points of its own for the field's response): 7 s on 16 vCPUs (AMD EPYC).", "Our DFT code, RPA@r²SCAN dielectric matrix at one q-point with its ground state (20 atoms, 4 k-points, 849 empty bands, 150 eV screening cutoff): 30 s on 16 vCPUs (Intel Xeon).", "Our DFT code, DD-RSH-CAM single point (20 atoms, 24 k-points): 16 s on 16 vCPUs (AMD EPYC).", "Our DFT code, DD-RSH-CAM's screened stand-in single point with band energies (20 atoms, 24 k-points, bands at 6 k-points): 65 s on 16 vCPUs (AMD EPYC).", "Our DFT code, r²SCAN single point (20 atoms, 54 k-points): 7 s on 4 vCPUs (Intel Xeon 6975P-C).", "Our DFT code, HSE06 single point with band energies (20 atoms, 24 k-points, bands at 6 k-points): 25 s on 16 vCPUs (Intel Xeon 6975P-C).", "Our DFT code, r²SCAN single point with band energies (20 atoms, 96 k-points, bands at 4 k-points): 18 s on 4 vCPUs (Intel Xeon Platinum 8488C).", "Our DFT code, r²SCAN DFPT Γ-point phonons, permittivity and Born charges with their ground state (20 atoms, 54 k-points, further k-points of its own for the field's response): 4 s on one H100 GPU.", "pydefect, finite-size charge corrections, 37 runs: 2 to 5 s each on 4 vCPUs, summing to 90 s.", "Its runs, timed or not, include those on the perfect crystal, and the semilocal search for the defect's structures."]}}